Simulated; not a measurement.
{"molecule": "ZrCl(OMe)3", "what": "The cross section and rate for the ionisation of chlorotrimethoxozirconium by electrons, with its polarisability, in the gas", "formula": "C3H9ClO3Zr", "ligands": {"OMe": "methoxo"}, "about": "Each species is calculated as one molecule in vacuum, in its lowest form found. Molecules are chosen to fill series, and some have never been made.", "series": ["The ions of MCl(OMe)3, in the gas", "The ions of Zr(OMe)3X, in the gas", "The ions of ZrClX3, in the gas", "The ions of ZrCl₄₋ₙ(OMe)ₙ, in the gas", "The ions of ZrCl(OMe)ₙ, in the gas"], "method": {"structure": "The lowest form found of the neutral, a singlet, from starts that the learned potential OrbMol-v2 proposed. It was relaxed in ωB97X-D3(BJ), in PySCF.", "cross_section": "The binary-encounter-Bethe (BEB) model of Kim and Rudd (Phys. Rev. A 50, 3954), a formula with no fitted constant, on the binding and kinetic energies of Hartree–Fock orbitals from PySCF 2.15.1. Those are in def2-TZVP. The level with the largest share (98%) of the orbital that ωB97X-D3(BJ)'s ion lacks is moved to ωB97M-V's vertical ionisation energy, as is any that lies above that, and the others keep Hartree–Fock's energies, which are often too deep. The rates depend strongly on those levels, so they're rougher than the peak. It's the total over all the ions that a collision gives, but leaves out excitation followed by autoionisation. Orbitals of like energies are listed together. Atoms beyond Ne have that basis uncontracted, and SBKJC core potentials, after Huo and Kim (Chem. Phys. Lett. 319, 576). Ionisation from those cores is left out.", "on_G₀W₀'s_levels": "The same sum, on ωB97X-D3(BJ)'s orbitals in that basis, with their binding energies from PySCF's G₀W₀ (density-fitted, by analytic continuation), and with no level moved. Each estimates a band of the photoelectron spectrum, without spin–orbit coupling, though beyond about 20 eV a real band often breaks up into satellites. Levels that DFT puts deeper than 40 eV only keep DFT's energies, and are marked so. A level's make-up is Löwdin's, in the free atoms' orbitals.", "dipole_and_polarisability": "ωB97M-V without its VV10 term, in PySCF, with all electrons in x2c-TZVPPall and diffuse functions. The polarisability is the electronic part alone, from the dipole in small static fields."}, "checks_against_measurements": ["On 1 measured peak cross section of a transition metal's compound, BEB on Hartree–Fock's levels is off by 0.30 Å² (2.0%), but that is too few to judge. BEB on G₀W₀'s levels is off by 9.7%.", "The rates, and the cross sections away from the peak, aren't checked.", "On 23 measured first photoelectron bands of transition metals' compounds (mostly closed shells), G₀W₀ is off by a mean of 0.25 eV (2.6%) and at most 0.7 eV, which passes the limit of 5% that was set beforehand. Their deeper levels aren't checked.", "On 16 measured polarisabilities (of hydrides, halides, three metallocenes and OsO4), ωB97M-V is off by a mean of 0.31 Å³ (3.6%), which passes the limit of 6% that was set beforehand, as do its trends. It had no case like this one, so this counts as unchecked."], "vertical_ionisation_energy_eV": {"ωB97M-V": 10.21, "PBE0-D3(BJ)": 9.62, "r²SCAN-D4": 9.18, "B2GP-PLYP-D3(BJ)": 9.97}, "Hartree–Fock_orbitals_[binding_eV,kinetic_eV,electrons]": [[11.7, 34.1, 4], [11.9, 54.1, 2, "moved to the ionisation energy"], [12.3, 43.8, 6], [12.9, 42.8, 4], [13.1, 28.0, 2], [16.8, 34.3, 2], [16.9, 39.4, 10], [17.2, 45.5, 6], [24.7, 44.1, 6], [28.1, 15.7, 2], [35.4, 70.3, 6], [42.8, 41.9, 6], [69.7, 27.7, 2], [307.0, 436.1, 6], [559.1, 794.4, 6]], "BEB_cross_section_Å²": {"12 eV": 0.213, "15 eV": 1.95, "20 eV": 5.75, "30 eV": 11.9, "50 eV": 17.5, "70 eV": 19.2, "100 eV": 19.2, "200 eV": 15.8, "500 eV": 9.53, "1000 eV": 5.84}, "its_peak": {"eV": 84, "Å²": 19.4}, "BEB_rate_coefficient_for_Maxwellian_electrons_m³_per_s": {"kT = 2 eV": {"value": 2.7e-16, "with_the_methods'_highest_and_lowest_ionisation_energies": [2.7e-16, 3.4e-16]}, "kT = 3 eV": {"value": 2.7e-15, "with_the_methods'_highest_and_lowest_ionisation_energies": [2.7e-15, 3e-15]}, "kT = 5 eV": {"value": 2e-14, "with_the_methods'_highest_and_lowest_ionisation_energies": [2e-14, 2.1e-14]}, "kT = 10 eV": {"value": 1.2e-13, "with_the_methods'_highest_and_lowest_ionisation_energies": [1.2e-13, 1.2e-13]}}, "on_G₀W₀'s_levels": {"G₀W₀_levels_[binding_eV,kinetic_eV,electrons,make-up]": [[10.5, 58.0, 2, "76% O 2p"], [10.6, 45.3, 4, "48% O 2p, 36% Cl 3p"], [11.0, 49.3, 2, "60% O 2p"], [11.2, 39.2, 4, "39% Cl 3p, 38% O 2p"], [11.7, 40.9, 4, "38% O 2p"], [12.1, 27.4, 2, "75% Cl 3p"], [15.5, 32.8, 2, "50% C 2p, 25% H 1s"], [15.5, 37.2, 10, "43% C 2p, 29% O 2p"], [15.7, 48.2, 6, "47% O 2p, 27% C 2p"], [22.0, 46.2, 6, "36% C 2s, 31% H 1s"], [23.4, 15.8, 2, "91% Cl 3s"], [30.1, 71.0, 6, "61% O 2s"], [37.7, 41.0, 6, "92% Zr 4p"], [61.2, 27.8, 2, "96% Zr 4s", "DFT's"], [280.9, 435.6, 6, "99% C 1s", "DFT's"], [522.8, 793.8, 6, "100% O 1s", "DFT's"]], "BEB_cross_section_Å²": {"12 eV": 0.673, "15 eV": 3.03, "20 eV": 7.85, "30 eV": 14.8, "50 eV": 20.9, "70 eV": 22.4, "100 eV": 22.2, "200 eV": 18.0, "500 eV": 10.7, "1000 eV": 6.54}, "its_peak": {"eV": 79, "Å²": 22.5}, "BEB_rate_coefficient_for_Maxwellian_electrons_m³_per_s": {"kT = 2 eV": 4.5e-16, "kT = 3 eV": 4.1e-15, "kT = 5 eV": 2.8e-14, "kT = 10 eV": 1.5e-13}, "agreement": "Its first level, at 10.47 eV, is 2% above ωB97M-V's vertical ionisation energy. Its peak is 16% above that on Hartree–Fock's levels, and its rate at kT = 3 eV is 53% above theirs."}, "in_ωB97M-V": {"dipole_moment_D": 3.7, "mean_polarisability_Å³": 16.4}, "atoms_in_ωB97X-D3(BJ)_Å": "Zr 0.000 0.000 0.000; Cl -1.406 -1.290 1.439; C -0.971 -0.299 -3.148; O -0.600 -0.201 -1.803; H -1.213 0.697 -3.558; H -0.152 -0.734 -3.746; H -1.860 -0.944 -3.253; C 3.140 -1.022 0.208; O 1.799 -0.625 0.157; H 3.780 -0.182 0.528; H 3.481 -1.364 -0.784; H 3.265 -1.850 0.926; C -0.097 3.207 0.806; O -0.090 1.841 0.509; H 0.920 3.554 1.060; H -0.460 3.791 -0.058; H -0.759 3.408 1.666", "run_times": ["ωB97X-D3(BJ) relaxations of a neutral species, with its vibrations, and its single points in four functionals and with spin–orbit coupling, and its ions at that structure, its Hartree–Fock orbitals and its dipole in small fields, in PySCF (17 atoms): 1,199 s on 8 vCPUs (Intel Xeon).", "ωB97X-D3(BJ) single points of a neutral and its cation, with the neutral's Hartree–Fock orbitals and G0W0 levels, in PySCF (17 atoms): 301 s on 8 vCPUs (AMD EPYC)."]}